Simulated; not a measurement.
{"formula": "CaRh2SiP", "space_group": "I4mm", "property": "Bader charges", "method": {"name": "r²SCAN, with Bader's analysis of the density", "program": "our DFT code", "known_error": "In our tests on over 100 crystals, our DFT code's and VASP's mean charges of an element differed by 0.01 e in the median, and by about 0.3 e at most, in perchlorates, where our DFT code's match a calculation with all the electrons."}, "notes": ["A Bader charge is not an oxidation state: in a salt it's usually smaller, and in an alloy it also counts how the atoms share the space.", "Our own script averages the atoms' charges, and gives any maximum of the density on a bond between two like atoms of a non-metal or metalloid to those atoms.", "Electrons between the atoms, as in an electride, count as an atom's unless the density has a maximum there."], "structure": {"cell": {"a": 4.029, "c": 9.894}, "sites": [["Ca", "2a", 0, 0, 0], ["Rh", "4b", 0, 0.5, 0.2465], ["Si", "2a", 0, 0, 0.375], ["P", "2a", 0, 0, 0.6186]], "relaxed_in": "r²SCAN", "starting_structure": "a calculated one from the Open Quantum Materials Database"}, "values": {"mean_charges_e": {"Ca": 1.4, "Rh": -0.65, "Si": 0.63, "P": -0.73}, "mean_basin_volumes_Å3": {"Ca": 12.4, "Rh": 18.2, "Si": 13.4, "P": 18.1}}, "ground_state": {"method": "r²SCAN", "program": "our DFT code", "energy_above_hull_meV_per_atom": 0, "magnetic_order": "none"}, "run_times": {"this_property": ["Our DFT code, r²SCAN single point with Bader charges (5 atoms, 1,125 k-points): 16 s on 4 vCPUs (AMD EPYC)."]}}